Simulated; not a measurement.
{"series": "A film of a tetragonal (P4mm) perovskite-type crystal (001), 17 cation planes thick, ending in BO₂, at the polar bulk's lattice, between Cr(001) electrodes", "what_changes": "the film", "about": "These values are gathered from the members' own records, and the series may have further members that aren't given here. A pair of members is compared in the methods that have both. The methods disagree on it if two put it in opposite orders, each by more than any stated margin, and it's otherwise too close to tell if one is within that margin. Signs are counted likewise. A percentage is null where the mean size is within the margin. Agreement between methods doesn't show that they're right.", "quantities": [{"quantity": "the electron barrier at the top electrode, with the polarisation pointing towards it, with HSE06's band edges, in eV", "methods_and_checks": ["Each is a shorted, periodic stack at 0 K, relaxed in r²SCAN+rVV10 in VASP from one domain, with interfaces that the learned potential PET-MAD proposed. The other methods are single points on that structure. The electrodes are strained onto the film, by amounts and in cells that can differ between members. An alloy is one ordered arrangement. A stack with an electrode of pure Fe, Co or Ni has collinear spin, and any other has no spin, even if it's magnetic. A barrier is the distance from the Fermi level to the film's band edge, extrapolated to its outermost cations along the straight line of the electrostatic potential at its middle's atoms, whose slope is the field. In a polar (001) fluorite that line is fitted with a tail from each face, which falls to 31% a plane, so its field is the one that the middle would have without the faces' distortions. The values with HSE06's edges are r²SCAN+rVV10's, moved by HSE06's shift of the edge in the film's bulk, so for one bulk their changes are r²SCAN+rVV10's own. These ideal interfaces miss our marks against measured ones, which are rough, oxidised and full of defects. Our 52 barriers with HSE06's edges are a mean of 0.6 eV (28%) off, counting three that we couldn't calculate as wholly wrong, and their changes between electrodes 0.47 eV (94%), with 71% of signs right. In GaN the Fermi level always came out too near the valence band, by up to 1.2 eV. In our own tests, HSE06 in the whole stack differed from its edges alone by a mean of 0.15 eV, and by up to 0.7 (25%). An electrode twice as thick moved two stacks' barriers by up to 0.07 eV (3%), and Quantum ESPRESSO matched VASP's PBEsol barriers to a mean of 0.01 eV (under 1%). Faces of nearly the same energy can have very different barriers, and the search can miss a lower one. Between HfO₂, Hf₀.₅Zr₀.₅O₂ and ZrO₂ on one electrode, beyond the usual shift between those films, 30% of the barriers differed by over 0.25 eV (14% of their mean), and the worst by 2.5 eV, which can reverse the change on switching. So such a difference may come from the face that was found, and not from the film or electrode."]}, {"quantity": "the electron barrier at the top electrode, with the polarisation pointing towards it, in eV", "methods_and_checks": ["Each is a shorted, periodic stack at 0 K, relaxed in r²SCAN+rVV10 in VASP from one domain, with interfaces that the learned potential PET-MAD proposed. The other methods are single points on that structure. The electrodes are strained onto the film, by amounts and in cells that can differ between members. An alloy is one ordered arrangement. A stack with an electrode of pure Fe, Co or Ni has collinear spin, and any other has no spin, even if it's magnetic. A barrier is the distance from the Fermi level to the film's band edge, extrapolated to its outermost cations along the straight line of the electrostatic potential at its middle's atoms, whose slope is the field. In a polar (001) fluorite that line is fitted with a tail from each face, which falls to 31% a plane, so its field is the one that the middle would have without the faces' distortions. These ideal interfaces miss our marks against measured ones, which are rough, oxidised and full of defects. Our 52 barriers with HSE06's edges are a mean of 0.6 eV (28%) off, counting three that we couldn't calculate as wholly wrong, and their changes between electrodes 0.47 eV (94%), with 71% of signs right. In GaN the Fermi level always came out too near the valence band, by up to 1.2 eV. In our own tests, HSE06 in the whole stack differed from its edges alone by a mean of 0.15 eV, and by up to 0.7 (25%). An electrode twice as thick moved two stacks' barriers by up to 0.07 eV (3%), and Quantum ESPRESSO matched VASP's PBEsol barriers to a mean of 0.01 eV (under 1%). Faces of nearly the same energy can have very different barriers, and the search can miss a lower one. Between HfO₂, Hf₀.₅Zr₀.₅O₂ and ZrO₂ on one electrode, beyond the usual shift between those films, 30% of the barriers differed by over 0.25 eV (14% of their mean), and the worst by 2.5 eV, which can reverse the change on switching. So such a difference may come from the face that was found, and not from the film or electrode."], "members": [{"member": "BaTiO₃", "note": "Its cell has 16 Å², with an electrode strained by up to 1%. It has doubts on the k-mesh and spin. ", "r²SCAN+rVV10": -0.09, "PBEsol": -0.15, "LDA": -0.16, "RPBE": -0.14}, {"member": "PbTiO₃", "note": "Its cell has 15 Å², with an electrode strained by up to 3%. It has doubts on the k-mesh. ", "r²SCAN+rVV10": -0.34, "PBEsol": -0.33, "LDA": -0.33, "RPBE": -0.32}, {"member": "PbZr₀.₅Ti₀.₅O₃", "note": "Its cell has 32 Å², with an electrode strained by up to 0%. It has doubts on the k-mesh and spin. ", "r²SCAN+rVV10": -0.07, "PBEsol": -0.1, "LDA": -0.11, "RPBE": -0.1}], "agreement": {"margin": 0.05, "all methods": {"on_each_member's_sign": {"agree": 3, "disagree": 0}, "on_each_pair's_order": {"disagree": 0, "too_close_to_tell": 1}}, "PBEsol against r²SCAN+rVV10": {"on_each_member's_sign": {"agree": 3, "disagree": 0}, "on_each_pair's_order": {"disagree": 0, "too_close_to_tell": 1}, "mean_difference": -0.0267, "mean_absolute_difference_as_percent_of_the_mean_size": 20.0, "mean_absolute_difference_in_changes_between_members_as_percent_of_their_mean_size": 25.9}, "LDA against r²SCAN+rVV10": {"on_each_member's_sign": {"agree": 3, "disagree": 0}, "on_each_pair's_order": {"disagree": 0, "too_close_to_tell": 1}, "mean_difference": -0.0333, "mean_absolute_difference_as_percent_of_the_mean_size": 24.0, "mean_absolute_difference_in_changes_between_members_as_percent_of_their_mean_size": 29.6}, "RPBE against r²SCAN+rVV10": {"on_each_member's_sign": {"agree": 3, "disagree": 0}, "on_each_pair's_order": {"disagree": 0, "too_close_to_tell": 1}, "mean_difference": -0.02, "mean_absolute_difference_as_percent_of_the_mean_size": 20.0, "mean_absolute_difference_in_changes_between_members_as_percent_of_their_mean_size": 25.9}}}, {"quantity": "the electron barrier at the top electrode, with the polarisation pointing away from it, with HSE06's band edges, in eV", "methods_and_checks": ["Each is a shorted, periodic stack at 0 K, relaxed in r²SCAN+rVV10 in VASP from one domain, with interfaces that the learned potential PET-MAD proposed. The other methods are single points on that structure. The electrodes are strained onto the film, by amounts and in cells that can differ between members. An alloy is one ordered arrangement. A stack with an electrode of pure Fe, Co or Ni has collinear spin, and any other has no spin, even if it's magnetic. A barrier is the distance from the Fermi level to the film's band edge, extrapolated to its outermost cations along the straight line of the electrostatic potential at its middle's atoms, whose slope is the field. In a polar (001) fluorite that line is fitted with a tail from each face, which falls to 31% a plane, so its field is the one that the middle would have without the faces' distortions. The values with HSE06's edges are r²SCAN+rVV10's, moved by HSE06's shift of the edge in the film's bulk, so for one bulk their changes are r²SCAN+rVV10's own. These ideal interfaces miss our marks against measured ones, which are rough, oxidised and full of defects. Our 52 barriers with HSE06's edges are a mean of 0.6 eV (28%) off, counting three that we couldn't calculate as wholly wrong, and their changes between electrodes 0.47 eV (94%), with 71% of signs right. In GaN the Fermi level always came out too near the valence band, by up to 1.2 eV. In our own tests, HSE06 in the whole stack differed from its edges alone by a mean of 0.15 eV, and by up to 0.7 (25%). An electrode twice as thick moved two stacks' barriers by up to 0.07 eV (3%), and Quantum ESPRESSO matched VASP's PBEsol barriers to a mean of 0.01 eV (under 1%). Faces of nearly the same energy can have very different barriers, and the search can miss a lower one. Between HfO₂, Hf₀.₅Zr₀.₅O₂ and ZrO₂ on one electrode, beyond the usual shift between those films, 30% of the barriers differed by over 0.25 eV (14% of their mean), and the worst by 2.5 eV, which can reverse the change on switching. So such a difference may come from the face that was found, and not from the film or electrode."], "members": [{"member": "BaTiO₃", "note": "Its cell has 16 Å², with an electrode strained by up to 1%. It has doubts on the k-mesh and spin. ", "HSE06's edges on r²SCAN+rVV10's line-up": 0.94}, {"member": "PbTiO₃", "note": "Its cell has 15 Å², with an electrode strained by up to 3%. It has doubts on the k-mesh. ", "HSE06's edges on r²SCAN+rVV10's line-up": 0.84}, {"member": "PbZr₀.₅Ti₀.₅O₃", "note": "Its cell has 32 Å², with an electrode strained by up to 0%. It has doubts on the k-mesh and spin. ", "HSE06's edges on r²SCAN+rVV10's line-up": 0.96}]}, {"quantity": "the electron barrier at the top electrode, with the polarisation pointing away from it, in eV", "methods_and_checks": ["Each is a shorted, periodic stack at 0 K, relaxed in r²SCAN+rVV10 in VASP from one domain, with interfaces that the learned potential PET-MAD proposed. The other methods are single points on that structure. The electrodes are strained onto the film, by amounts and in cells that can differ between members. An alloy is one ordered arrangement. A stack with an electrode of pure Fe, Co or Ni has collinear spin, and any other has no spin, even if it's magnetic. A barrier is the distance from the Fermi level to the film's band edge, extrapolated to its outermost cations along the straight line of the electrostatic potential at its middle's atoms, whose slope is the field. In a polar (001) fluorite that line is fitted with a tail from each face, which falls to 31% a plane, so its field is the one that the middle would have without the faces' distortions. These ideal interfaces miss our marks against measured ones, which are rough, oxidised and full of defects. Our 52 barriers with HSE06's edges are a mean of 0.6 eV (28%) off, counting three that we couldn't calculate as wholly wrong, and their changes between electrodes 0.47 eV (94%), with 71% of signs right. In GaN the Fermi level always came out too near the valence band, by up to 1.2 eV. In our own tests, HSE06 in the whole stack differed from its edges alone by a mean of 0.15 eV, and by up to 0.7 (25%). An electrode twice as thick moved two stacks' barriers by up to 0.07 eV (3%), and Quantum ESPRESSO matched VASP's PBEsol barriers to a mean of 0.01 eV (under 1%). Faces of nearly the same energy can have very different barriers, and the search can miss a lower one. Between HfO₂, Hf₀.₅Zr₀.₅O₂ and ZrO₂ on one electrode, beyond the usual shift between those films, 30% of the barriers differed by over 0.25 eV (14% of their mean), and the worst by 2.5 eV, which can reverse the change on switching. So such a difference may come from the face that was found, and not from the film or electrode."], "members": [{"member": "BaTiO₃", "note": "Its cell has 16 Å², with an electrode strained by up to 1%. It has doubts on the k-mesh and spin. ", "PBEsol": 0.43, "LDA": 0.41, "RPBE": 0.46}, {"member": "PbTiO₃", "note": "Its cell has 15 Å², with an electrode strained by up to 3%. It has doubts on the k-mesh. ", "r²SCAN+rVV10": 0.31, "PBEsol": 0.21, "LDA": 0.19, "RPBE": 0.24}, {"member": "PbZr₀.₅Ti₀.₅O₃", "note": "Its cell has 32 Å², with an electrode strained by up to 0%. It has doubts on the k-mesh and spin. ", "PBEsol": 0.47, "LDA": 0.44}]}, {"quantity": "the upward polarisation in the film's middle, as a share of the bulk's at the same strain, after relaxing from the upward state", "methods_and_checks": ["Each is a shorted, periodic stack at 0 K, relaxed in r²SCAN+rVV10 in VASP from one domain, with interfaces that the learned potential PET-MAD proposed. The other methods are single points on that structure. The electrodes are strained onto the film, by amounts and in cells that can differ between members. An alloy is one ordered arrangement. A stack with an electrode of pure Fe, Co or Ni has collinear spin, and any other has no spin, even if it's magnetic. The barriers' changes on switching also miss our mark. Eight are a mean of 0.7 eV (130%) from measured ones, which is worse than guessing no change. SrRuO₃'s screening length on BaTiO₃ is 2.1 and 3.4 times two measured ones. An electrode twice as thick moved two stacks' changes by 0.05 eV (14 and 10%). Faces of nearly the same energy can have very different barriers, and the search can miss a lower one. Between HfO₂, Hf₀.₅Zr₀.₅O₂ and ZrO₂ on one electrode, beyond the usual shift between those films, 30% of the barriers differed by over 0.25 eV (14% of their mean), and the worst by 2.5 eV, which can reverse the change on switching. So such a difference may come from the face that was found, and not from the film or electrode."], "members": [{"member": "BaTiO₃", "note": "Its cell has 16 Å², with an electrode strained by up to 1%. It has doubts on the k-mesh and spin. "}, {"member": "PbTiO₃", "note": "Its cell has 15 Å², with an electrode strained by up to 3%. It has doubts on the k-mesh. ", "r²SCAN+rVV10": 0.89}, {"member": "PbZr₀.₅Ti₀.₅O₃", "note": "Its cell has 32 Å², with an electrode strained by up to 0%. It has doubts on the k-mesh and spin. ", "r²SCAN+rVV10": 0.95}]}, {"quantity": "the top electrode's electron barrier with the polarisation pointing away from it, less that with it pointing towards it, in eV", "methods_and_checks": ["Each is a shorted, periodic stack at 0 K, relaxed in r²SCAN+rVV10 in VASP from one domain, with interfaces that the learned potential PET-MAD proposed. The other methods are single points on that structure. The electrodes are strained onto the film, by amounts and in cells that can differ between members. An alloy is one ordered arrangement. A stack with an electrode of pure Fe, Co or Ni has collinear spin, and any other has no spin, even if it's magnetic. A barrier is the distance from the Fermi level to the film's band edge, extrapolated to its outermost cations along the straight line of the electrostatic potential at its middle's atoms, whose slope is the field. In a polar (001) fluorite that line is fitted with a tail from each face, which falls to 31% a plane, so its field is the one that the middle would have without the faces' distortions. A cubic electrode on a perovskite starts from one registry in both polarities, and otherwise each polarity has its own lowest interfaces. A change in their bonding can outweigh the imperfect screening, and reverse the sign. The barriers' changes on switching also miss our mark. Eight are a mean of 0.7 eV (130%) from measured ones, which is worse than guessing no change. SrRuO₃'s screening length on BaTiO₃ is 2.1 and 3.4 times two measured ones. An electrode twice as thick moved two stacks' changes by 0.05 eV (14 and 10%). Faces of nearly the same energy can have very different barriers, and the search can miss a lower one. Between HfO₂, Hf₀.₅Zr₀.₅O₂ and ZrO₂ on one electrode, beyond the usual shift between those films, 30% of the barriers differed by over 0.25 eV (14% of their mean), and the worst by 2.5 eV, which can reverse the change on switching. So such a difference may come from the face that was found, and not from the film or electrode."]}, {"quantity": "the top electrode's effective screening length, in Å", "methods_and_checks": ["Each is a shorted, periodic stack at 0 K, relaxed in r²SCAN+rVV10 in VASP from one domain, with interfaces that the learned potential PET-MAD proposed. The other methods are single points on that structure. The electrodes are strained onto the film, by amounts and in cells that can differ between members. An alloy is one ordered arrangement. A stack with an electrode of pure Fe, Co or Ni has collinear spin, and any other has no spin, even if it's magnetic. A barrier is the distance from the Fermi level to the film's band edge, extrapolated to its outermost cations along the straight line of the electrostatic potential at its middle's atoms, whose slope is the field. In a polar (001) fluorite that line is fitted with a tail from each face, which falls to 31% a plane, so its field is the one that the middle would have without the faces' distortions. The effective screening length is ε₀ times the barrier's change on switching, over the displacement field's. A cubic electrode on a perovskite starts from one registry in both polarities, and otherwise each polarity has its own lowest interfaces. A change in their bonding can outweigh the imperfect screening, and reverse the sign. The barriers' changes on switching also miss our mark. Eight are a mean of 0.7 eV (130%) from measured ones, which is worse than guessing no change. SrRuO₃'s screening length on BaTiO₃ is 2.1 and 3.4 times two measured ones. An electrode twice as thick moved two stacks' changes by 0.05 eV (14 and 10%). Faces of nearly the same energy can have very different barriers, and the search can miss a lower one. Between HfO₂, Hf₀.₅Zr₀.₅O₂ and ZrO₂ on one electrode, beyond the usual shift between those films, 30% of the barriers differed by over 0.25 eV (14% of their mean), and the worst by 2.5 eV, which can reverse the change on switching. So such a difference may come from the face that was found, and not from the film or electrode."]}, {"quantity": "the field along the polarisation, in MV/cm", "methods_and_checks": ["Each is a shorted, periodic stack at 0 K, relaxed in r²SCAN+rVV10 in VASP from one domain, with interfaces that the learned potential PET-MAD proposed. The other methods are single points on that structure. The electrodes are strained onto the film, by amounts and in cells that can differ between members. An alloy is one ordered arrangement. A stack with an electrode of pure Fe, Co or Ni has collinear spin, and any other has no spin, even if it's magnetic. A barrier is the distance from the Fermi level to the film's band edge, extrapolated to its outermost cations along the straight line of the electrostatic potential at its middle's atoms, whose slope is the field. In a polar (001) fluorite that line is fitted with a tail from each face, which falls to 31% a plane, so its field is the one that the middle would have without the faces' distortions. A cubic electrode on a perovskite starts from one registry in both polarities, and otherwise each polarity has its own lowest interfaces. A change in their bonding can outweigh the imperfect screening, and reverse the sign. The barriers' changes on switching also miss our mark. Eight are a mean of 0.7 eV (130%) from measured ones, which is worse than guessing no change. SrRuO₃'s screening length on BaTiO₃ is 2.1 and 3.4 times two measured ones. An electrode twice as thick moved two stacks' changes by 0.05 eV (14 and 10%). Faces of nearly the same energy can have very different barriers, and the search can miss a lower one. Between HfO₂, Hf₀.₅Zr₀.₅O₂ and ZrO₂ on one electrode, beyond the usual shift between those films, 30% of the barriers differed by over 0.25 eV (14% of their mean), and the worst by 2.5 eV, which can reverse the change on switching. So such a difference may come from the face that was found, and not from the film or electrode."]}]}